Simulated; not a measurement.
{"material": "amorphous Sb₂₈Ge₂₄Te₂₆S₂₂", "family": "selector and phase-change alloys", "design": {"base": "Sb", "second": "Te", "second_percent": 26, "third": "S", "third_percent": 22, "fourth": "Ge", "fourth_percent": 24}, "nominal_atomic_percent": {"Ge": 24.0, "S": 22.0, "Sb": 28.0, "Te": 26.0}, "method": "One cell of this glass, which learned potentials quenched from the melt and DFT then relaxed. One cell's values scatter about the glass's. The melts were cooled under a load, which was chosen to bring six trial glasses near their measured densities. So fast a quench leaves more disorder than a real glass has, and the composition may really crystallise or unmix. VASP then calculated the cells in r²SCAN+rVV10 at one k-point, without spin. A cell counts as relaxed if no force is over 0.15 eV/Å. A learned potential proposes how the ions follow a strain or a field, and directions in which it slides are pinned. That can leave one cell's modulus a fifth too high. The moduli are Voigt's averages, an upper bound. Neighbours are counted within 0.4 Å of the sum of their covalent radii but not across four-membered rings, and their means are over the atoms. The mean bond length averages each kind of bond's median. The formation energy is from the elements' crystals and molecules, whose runs had their own cutoff and k-meshes, with no correction. The electrons' responses are plain r²SCAN's. The spectrum is of independent electrons on a finer mesh, with the empty bands raised by HSE06's shift. Tauc's line is fitted where α is 100,000 to 400,000 per cm. The index is at 1550 nm, from that spectrum alone. The index leaves out the defects' absorption, below the Tauc gap or under 0.25 eV in r²SCAN. A nearly gapless cell's index can be a fifth from the others'.", "check_against_measurements": {"summary": "Against measurements on chalcogenide films and glasses, this method's mean error, and its root-mean-square error in a change, were: density 3% low and 4% (32 cases, and 1 with no value); Young's modulus 14% low and 20% (32 cases); index 7% high and 11% (18 cases); dielectric constant κ 4% high and 24% (8 cases, and 2 with no value); Tauc gap 22% low and 29% (27 cases). Over amorphous materials of all sorts, they were 1% high and 2% for 50 bond lengths, and 1% high and 13% for 53 coordination numbers. Between like materials the Tauc gap did no better than predicting no change. There were too few cases to judge dielectric constant κ. No formation energy or thermal conductivity was compared.", "properties": {"density": {"bar": "met", "least_change_taken_as_resolved": "10%"}, "Young's modulus": {"bar": "missed, with an error in a change of 20%, against a bar of 13% and 44% for predicting no change", "least_change_taken_as_resolved": "22%"}, "refractive index": {"bar": "missed, with an error in a change of 11%, against a bar of 3.5% and 22% for predicting no change", "least_change_taken_as_resolved": "13%"}, "mean bond length": {"bar": "missed, with an error in a change of 2.7% among films, against a bar of 2% and 22% for predicting no change", "least_change_taken_as_resolved": "4%"}, "mean coordination number": {"bar": "missed, with an error in a change of 13% (15% among films), against a bar of 10% and 69% for predicting no change", "least_change_taken_as_resolved": "17%"}}, "failed": {"Tauc gap, between like materials": "an error in a change of 29%, against a bar of 9% and 24% for predicting no change"}}, "atoms_in_the_cell": {"Ge": 24, "S": 22, "Sb": 28, "Te": 26}, "density_g_per_cm3": 4.99, "youngs_modulus_gpa": 26.058, "mean_coordination": 2.8, "mean_bond_length_angstrom": 2.62, "formation_energy_ev_per_atom": -0.05, "bulk_modulus_gpa": 18.689, "shear_modulus_gpa": 10.278, "failures": [], "structure_from_the_learned_potential": {"cubic_cell_side_angstrom": 14.352, "positions_angstrom": {"Ge": [[8.2, 3.562, 7.857], [6.453, 4.47, 11.059], [12.919, 0.167, 7.088], [5.038, 3.044, 9.614], [1.92, 6.466, 5.199], [1.291, 5.092, 13.471], [2.379, 8.974, 4.988], [7.226, 3.417, 0.62], [9.392, 6.73, 8.729], [8.345, 4.957, 5.66], [7.836, 7.422, 5.204], [11.398, 1.677, 9.841], [3.019, 3.333, 7.052], [12.422, 7.201, 10.51], [5.135, 12.313, 1.067], [7.889, 5.453, 1.81], [14.333, 3.026, 1.49], [5.052, 11.324, 4.944], [8.467, 0.225, 8.777], [2.844, 12.289, 2.189], [11.062, 7.101, 2.924], [0.799, 2.418, 4.864], [2.697, 11.762, 8.038], [10.638, 14.045, 5.123]], "S": [[0.499, 11.511, 8.054], [11.593, 1.565, 5.946], [6.05, 2.672, 7.625], [7.722, 1.124, 10.798], [11.24, 0.27, 11.712], [13.08, 6.635, 4.176], [13.892, 5.052, 0.538], [7.405, 5.709, 8.51], [1.907, 2.967, 12.994], [8.502, 0.298, 4.948], [6.788, 11.993, 2.619], [2.943, 3.804, 9.358], [0.746, 3.744, 6.615], [2.214, 0.112, 0.772], [8.832, 12.424, 9.783], [3.634, 10.2, 6.57], [5.289, 10.884, 13.697], [13.497, 0.92, 9.054], [13.496, 3.114, 3.571], [8.944, 8.874, 8.316], [4.723, 1.061, 10.615], [2.819, 2.449, 3.958]], "Sb": [[4.133, 5.817, 6.646], [0.229, 8.394, 2.338], [14.26, 13.762, 1.86], [1.453, 6.585, 11.28], [5.486, 6.446, 14.016], [12.636, 8.141, 6.066], [2.814, 12.716, 11.881], [13.951, 5.266, 9.418], [8.218, 9.464, 11.722], [2.376, 0.597, 10.088], [14.313, 12.495, 11.643], [7.219, 9.092, 0.046], [2.628, 2.479, 1.436], [3.406, 14.288, 7.345], [8.768, 11.133, 1.45], [11.227, 12.481, 10.488], [6.671, 8.699, 7.32], [6.115, 6.863, 3.196], [12.693, 1.32, 0.396], [6.927, 12.051, 11.769], [6.21, 1.623, 2.296], [13.689, 11.643, 14.32], [14.284, 1.525, 12.352], [8.898, 3.238, 10.979], [8.783, 13.122, 13.718], [9.02, 1.216, 2.714], [7.351, 11.368, 6.269], [0.363, 10.026, 10.135]], "Te": [[0.773, 7.434, 7.481], [12.061, 9.068, 1.407], [10.033, 6.462, 11.232], [6.087, 0.119, 14.246], [12.086, 9.423, 9.176], [1.625, 10.1, 0.308], [4.112, 9.743, 3.075], [11.399, 12.391, 6.977], [9.301, 6.956, 0.306], [0.198, 10.325, 4.448], [10.616, 10.757, 12.728], [11.319, 12.933, 2.912], [0.731, 14.215, 5.675], [2.91, 6.32, 0.815], [12.525, 3.597, 11.54], [13.744, 8.054, 12.583], [5.57, 6.939, 11.222], [5.702, 4.505, 4.671], [6.097, 13.093, 8.203], [9.456, 2.865, 13.805], [4.166, 13.665, 4.332], [9.641, 4.141, 3.398], [11.089, 5.707, 7.049], [9.75, 8.978, 4.436], [3.654, 10.614, 10.19], [5.256, 3.574, 13.287]]}}, "structure_relaxed_by_dft": {"cubic_cell_side_angstrom": 14.507, "positions_angstrom": {"Ge": [[8.32, 3.618, 7.922], [6.593, 4.566, 11.151], [13.113, 0.447, 7.192], [5.158, 3.091, 9.75], [1.648, 5.964, 5.361], [1.29, 5.081, 13.541], [2.267, 8.841, 5.1], [7.259, 3.46, 0.649], [9.455, 6.841, 8.829], [8.257, 4.978, 5.693], [7.852, 7.477, 5.239], [11.598, 1.895, 9.898], [3.208, 3.326, 7.137], [12.57, 7.34, 10.549], [5.204, 12.399, 1.185], [7.961, 5.513, 1.832], [14.483, 3.052, 1.445], [4.942, 11.343, 5.053], [8.505, 0.182, 8.931], [2.874, 12.204, 2.26], [11.169, 7.119, 2.871], [0.847, 2.401, 4.822], [2.734, 11.846, 8.093], [10.741, 14.474, 5.285]], "S": [[0.518, 11.677, 8.14], [11.749, 1.841, 6.083], [6.16, 2.667, 7.759], [7.841, 1.084, 11.017], [11.46, 0.365, 11.761], [13.228, 6.701, 4.215], [14.031, 5.076, 0.468], [7.49, 5.745, 8.651], [1.888, 2.955, 13.063], [8.595, 0.591, 5.081], [6.916, 12.063, 2.681], [3.049, 3.807, 9.452], [0.871, 3.826, 6.565], [2.283, 0.099, 0.727], [8.955, 12.578, 9.958], [3.588, 10.212, 6.638], [5.44, 10.984, 13.927], [13.753, 1.291, 9.104], [13.676, 3.109, 3.549], [8.994, 8.995, 8.372], [4.842, 1.163, 10.865], [2.832, 2.415, 3.853]], "Sb": [[4.101, 5.872, 6.668], [0.208, 8.487, 2.45], [0.053, 13.878, 1.743], [1.483, 6.612, 11.373], [5.493, 6.479, 14.155], [12.737, 8.212, 6.067], [2.96, 12.832, 11.941], [14.108, 5.378, 9.477], [8.361, 9.649, 11.917], [2.548, 0.586, 10.175], [0.095, 12.595, 11.694], [7.381, 9.14, 0.092], [2.622, 2.486, 1.333], [3.599, 14.344, 7.508], [8.883, 11.236, 1.479], [11.365, 12.7, 10.586], [6.733, 8.784, 7.376], [6.138, 6.899, 3.214], [12.882, 1.272, 0.369], [6.9, 12.157, 12.083], [6.24, 1.657, 2.336], [13.899, 11.759, 14.368], [14.345, 1.549, 12.414], [8.997, 3.203, 11.138], [8.821, 13.258, 13.912], [9.078, 1.237, 2.755], [7.289, 11.482, 6.324], [0.391, 10.113, 10.159]], "Te": [[0.773, 7.435, 7.514], [12.213, 9.163, 1.439], [10.189, 6.612, 11.32], [6.131, 0.086, 14.49], [12.239, 9.574, 9.218], [1.603, 10.105, 0.334], [4.095, 9.756, 3.118], [11.513, 12.879, 7.21], [9.433, 6.976, 0.317], [0.156, 10.425, 4.531], [10.757, 10.97, 12.86], [11.355, 13.351, 3.066], [0.7, 14.445, 5.752], [2.894, 6.3, 0.758], [12.674, 3.732, 11.693], [13.928, 8.113, 12.653], [5.661, 7.036, 11.377], [5.691, 4.53, 4.679], [6.14, 13.092, 8.439], [9.511, 2.952, 13.949], [4.148, 13.684, 4.372], [9.64, 4.193, 3.484], [11.184, 5.802, 7.193], [9.81, 8.955, 4.424], [3.689, 10.696, 10.255], [5.344, 3.652, 13.386]]}}, "run_times": ["melt and quench on a learned NEP in LAMMPS, and an anneal on PET-MAD-S 1.6, 6 runs (100 atoms): 959 to 1,276 s each on 4 vCPUs (AMD EPYC).", "r²SCAN+rVV10 relaxation in VASP, 6 runs (100 atoms): 801 to 1,742 s each on 16 vCPUs (AMD EPYC, Intel Xeon).", "r²SCAN response to a field in VASP, 3 runs (100 atoms): 1,562 to 3,584 s each on 16 vCPUs (AMD EPYC, Intel Xeon).", "r²SCAN+rVV10 force constants in VASP, 3 runs (100 atoms): 493 to 848 s each on 16 vCPUs (AMD EPYC, Intel Xeon).", "r²SCAN+rVV10 elastic constants in VASP, 6 runs (100 atoms): 999 to 1,289 s each on 16 vCPUs (AMD EPYC, Intel Xeon).", "HSE06 levels in VASP, 4 runs (100 atoms): 136 to 181 s each on 16 vCPUs (AMD EPYC, Intel Xeon).", "r²SCAN optical spectrum in VASP, 4 runs (100 atoms): 513 to 1,584 s each on 16 vCPUs (AMD EPYC).", "r²SCAN response to a field in VASP, with no result: 13,401 s on 16 vCPUs (AMD EPYC)."]}